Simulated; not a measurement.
{"material": "amorphous Ga₀.₆Zr₀.₄O₁.₇ on Si₃Ge", "family": "amorphous insulators on silicon, germanium and other cubic channels", "design": {"channel": "Si3Ge", "host": "Ga", "guest": "Zr", "share": 0.4, "nitrogen": 0}, "what": "one periodic stack of amorphous Ga₀.₆Zr₀.₄O₁.₇ and Si₃Ge(001), with two interfaces", "formula": "Ga28Zr19Ge24O96Si64", "method": "A stack is periodic, with two abrupt interfaces on Si₃Ge(001), and has no native oxide, interlayer, hydrogen or fixed charge. The insulator has just enough extra anions to take the electrons of the faces' cut bonds. The channel is an unstrained, ordered cell of eight atoms, and not a random alloy. The insulator was melted and quenched between the faces by the learned potential PET-MAD, with every mass set to 25 u, under restraints that keep the channel whole, its back bonds free of anions, the anions apart and the film unpolarised. Then r²SCAN relaxed it for up to about eight steps at one k-point, with the channel's inner planes held, and lined up the two sides by the potentials at their atoms. The insulator's edges are medians over 6 cells of the glass alone, which PET-MAD quenched and r²SCAN relaxed. They are from PBE0 with 1/ε∞ of exact exchange, in one snapshot of PET-MAD's zero-point and 300 K vibrations. The channel's edges are HSE06's at r²SCAN's lattice, with the valence edge raised as spin–orbit coupling raises r²SCAN's. The code is our DFT code, but for the channel's lattice and spin–orbit shift and the glass's ε∞, which are VASP's.", "check_against_measurements": {"summary": "This method failed its check, against internal photoemission from one group on 12 channels and photoemission from seven groups on silicon. Between channels, a change in the insulator's conduction edge over the channel's valence edge was 0.68 eV off (root mean square), where 0.5 was allowed and predicting no change gives 0.70. A change of insulator was 0.69 eV off for electrons, against 0.64, and 0.87 for holes, against 0.92. Without silica, both were about twice as far off as predicting no change. Against internal photoemission, the conduction edges of insulators other than silica lay 0.5 eV too low on silicon, on average, and 0.5 eV too high on germanium. Barriers for holes were 0.7 eV too high on average, and Al₂O₃'s and HfO₂'s on silicon 0.9 to 2.3 eV too high. Nine of the alloy channels weren't compared, SiGe among them. The channel's gap, which the barrier for electrons subtracts, is unchecked, as are the density, the permittivity and the bonds.", "properties": {}}, "caveats": ["The potential feels no long-range field, and it sets where the ions near the interface end up, and so the interface's dipole. Melting eight pairs again in r²SCAN moved their mean barriers by up to 0.7 eV, and the standard errors leave that out.", "A stack has a gap if r²SCAN gives it over 0.3 eV at its one k-point. The others are averaged in, and the mean is unsound if they are the majority.", "By our own rule, a cell is partly crystallised if its cations' strongest Bragg peak is over half a perfect crystal's. Glassy ones have 0.15 to 0.4 of it, and some lie between.", "The hybrid's gaps of these glasses can miss those of real films by about 2 eV either way. Silica's is 9.9 eV against a measured 8.9 (Afanas'ev and Stesmans, 2000)."], "this_stack": {"electron_barrier_ev": 0.819, "hole_barrier_ev": 3.555, "r2scan_gap_at_one_k_point_ev": 1.082}, "mean_of_all_stacks": {"electron_barrier_ev": 0.639, "hole_barrier_ev": 3.735, "percent_with_a_gap": 90.0}, "partly_crystallised": false, "strongest_bragg_peak_of_the_cations": 0.252, "mean_atom_of_the_channel_faces": {"bonds_to_insulator_anions": 2.0, "bonds_to_insulator_cations": 0.0, "bonds_along_the_face": 0.0, "share_with_under_four_bonds": 0.0}, "largest_force_left_ev_angstrom": 0.092, "quench_ps": 13.8, "structure_from_learned_potential": {"lattice_angstrom": [[10.99, 0.0, 0.0], [0.0, 10.99, 0.0], [0.0, 0.0, 31.402]], "sites_fractional": [["Si", 0.0218, 0.0232, 0.4397], ["Si", 0.2242, 0.2301, 0.4434], ["Si", 0.9723, 0.4924, 0.4396], ["Si", 0.2694, 0.7847, 0.443], ["Si", 0.4722, 0.9893, 0.4381], ["Si", 0.7889, 0.2683, 0.4416], ["Si", 0.5189, 0.5279, 0.4347], ["Si", 0.7229, 0.7277, 0.4406], ["Ge", 0.1219, 0.3792, 0.399], ["Si", 0.3674, 0.1308, 0.3958], ["Ge", 0.1255, 0.8775, 0.3962], ["Si", 0.3756, 0.6404, 0.3957], ["Ge", 0.6276, 0.3692, 0.3985], ["Si", 0.8848, 0.1299, 0.3948], ["Ge", 0.6189, 0.8756, 0.3973], ["Si", 0.8691, 0.6298, 0.3949], ["Si", 0.0042, 0.2541, 0.3504], ["Ge", 0.2495, 0.0028, 0.3499], ["Si", 0.9989, 0.751, 0.3517], ["Ge", 0.2523, 0.5038, 0.3529], ["Si", 0.4991, 0.2498, 0.3523], ["Ge", 0.7516, 0.0019, 0.3525], ["Si", 0.5003, 0.7535, 0.3497], ["Ge", 0.7493, 0.4985, 0.3506], ["Si", 0.1236, 0.1264, 0.3062], ["Si", 0.3764, 0.3736, 0.3062], ["Si", 0.1236, 0.6264, 0.3062], ["Si", 0.3764, 0.8736, 0.3062], ["Si", 0.6236, 0.1264, 0.3062], ["Si", 0.8764, 0.3736, 0.3062], ["Si", 0.6236, 0.6264, 0.3062], ["Si", 0.8764, 0.8736, 0.3062], ["Si", 0.9986, 0.0014, 0.2634], ["Si", 0.2514, 0.2486, 0.2634], ["Si", 0.9986, 0.5014, 0.2634], ["Si", 0.2514, 0.7486, 0.2634], ["Si", 0.4986, 0.0014, 0.2634], ["Si", 0.7514, 0.2486, 0.2634], ["Si", 0.4986, 0.5014, 0.2634], ["Si", 0.7514, 0.7486, 0.2634], ["Ge", 0.1236, 0.3736, 0.2197], ["Si", 0.3764, 0.1264, 0.2197], ["Ge", 0.1236, 0.8736, 0.2197], ["Si", 0.3764, 0.6264, 0.2197], ["Ge", 0.6236, 0.3736, 0.2197], ["Si", 0.8764, 0.1264, 0.2197], ["Ge", 0.6236, 0.8736, 0.2197], ["Si", 0.8764, 0.6264, 0.2197], ["Si", 0.9986, 0.2486, 0.175], ["Ge", 0.2514, 0.0014, 0.175], ["Si", 0.9986, 0.7486, 0.175], ["Ge", 0.2514, 0.5014, 0.175], ["Si", 0.4986, 0.2486, 0.175], ["Ge", 0.7514, 0.0014, 0.175], ["Si", 0.4986, 0.7486, 0.175], ["Ge", 0.7514, 0.5014, 0.175], ["Si", 0.1236, 0.1264, 0.1312], ["Si", 0.3764, 0.3736, 0.1312], ["Si", 0.1236, 0.6264, 0.1312], ["Si", 0.3764, 0.8736, 0.1312], ["Si", 0.6236, 0.1264, 0.1312], ["Si", 0.8764, 0.3736, 0.1312], ["Si", 0.6236, 0.6264, 0.1312], ["Si", 0.8764, 0.8736, 0.1312], ["Si", 0.9963, 0.002, 0.0873], ["Si", 0.2576, 0.2477, 0.0881], ["Si", 0.0024, 0.4959, 0.0894], ["Si", 0.2546, 0.7477, 0.0889], ["Si", 0.4996, 0.9999, 0.0876], ["Si", 0.7548, 0.2465, 0.0872], ["Si", 0.5034, 0.4915, 0.0879], ["Si", 0.7537, 0.7491, 0.088], ["Ge", 0.1268, 0.3685, 0.0454], ["Si", 0.3837, 0.1282, 0.043], ["Ge", 0.1262, 0.8734, 0.0468], ["Si", 0.3801, 0.62, 0.0468], ["Ge", 0.6282, 0.3638, 0.0419], ["Si", 0.8816, 0.1317, 0.0405], ["Ge", 0.6219, 0.8704, 0.0436], ["Si", 0.8826, 0.6217, 0.047], ["Si", 0.0312, 0.234, 0.9974], ["Ge", 0.2361, 0.0161, 0.0015], ["Si", 0.0189, 0.7316, 0.0054], ["Ge", 0.229, 0.5222, 0.001], ["Si", 0.5182, 0.2303, 0.9952], ["Ge", 0.7318, 0.0176, 0.9978], ["Si", 0.5244, 0.7136, 0.004], ["Ge", 0.7474, 0.5096, 0.0001], ["Ga", 0.9046, 0.403, 0.9199], ["O", 0.9894, 0.5686, 0.9046], ["O", 0.5488, 0.1223, 0.6477], ["O", 0.1725, 0.6557, 0.7226], ["O", 0.7494, 0.2354, 0.5745], ["O", 0.7648, 0.9684, 0.6422], ["O", 0.8408, 0.8164, 0.7897], ["O", 0.9306, 0.0568, 0.5638], ["Ga", 0.8022, 0.8474, 0.6834], ["O", 0.4511, 0.3045, 0.9581], ["O", 0.228, 0.4681, 0.8642], ["Zr", 0.6657, 0.0974, 0.9008], ["O", 0.3013, 0.9377, 0.8632], ["Ga", 0.8898, 0.868, 0.9224], ["O", 0.6174, 0.692, 0.8138], ["O", 0.9419, 0.8027, 0.9705], ["O", 0.4144, 0.0273, 0.7188], ["Ga", 0.1765, 0.2215, 0.5411], ["Ga", 0.385, 0.9089, 0.6788], ["Ga", 0.437, 0.5017, 0.6508], ["Zr", 0.3785, 0.4147, 0.528], ["O", 0.7898, 0.224, 0.9085], ["O", 0.3743, 0.8872, 0.4561], ["O", 0.4248, 0.5517, 0.7064], ["Ga", 0.2065, 0.6888, 0.6648], ["Zr", 0.0298, 0.5158, 0.7071], ["O", 0.0838, 0.4743, 0.7785], ["O", 0.8906, 0.4837, 0.6629], ["O", 0.3547, 0.5863, 0.7932], ["O", 0.5351, 0.943, 0.8928], ["O", 0.9344, 0.1957, 0.6679], ["Zr", 0.6156, 0.1448, 0.5253], ["Ga", 0.3048, 0.7129, 0.7569], ["Ga", 0.6471, 0.3616, 0.5906], ["Zr", 0.1975, 0.9409, 0.6031], ["Zr", 0.6098, 0.2608, 0.7921], ["O", 0.125, 0.1267, 0.984], ["O", 0.3135, 0.3557, 0.7723], ["O", 0.5694, 0.1791, 0.854], ["Zr", 0.0182, 0.7992, 0.757], ["O", 0.7916, 0.0436, 0.8538], ["O", 0.6793, 0.8339, 0.7254], ["O", 0.0589, 0.6337, 0.6484], ["Ga", 0.1198, 0.2131, 0.6763], ["Zr", 0.9319, 0.0479, 0.6271], ["O", 0.5653, 0.452, 0.7907], ["Ga", 0.5969, 0.6404, 0.5837], ["Zr", 0.3254, 0.1844, 0.7404], ["Ga", 0.0887, 0.1045, 0.7844], ["O", 0.0382, 0.7124, 0.8271], ["O", 0.9225, 0.6493, 0.7396], ["O", 0.9546, 0.9678, 0.4819], ["O", 0.1149, 0.3761, 0.6859], ["Ga", 0.8859, 0.2097, 0.5399], ["O", 0.5277, 0.9353, 0.8082], ["Ga", 0.4427, 0.4503, 0.7508], ["Ga", 0.0984, 0.6494, 0.5173], ["O", 0.8758, 0.384, 0.4521], ["Ga", 0.8681, 0.205, 0.8552], ["O", 0.0278, 0.2859, 0.5393], ["O", 0.9953, 0.3213, 0.9593], ["O", 0.0139, 0.8837, 0.6181], ["O", 0.3327, 0.213, 0.8795], ["O", 0.7718, 0.9741, 0.9437], ["O", 0.8138, 0.7181, 0.6434], ["O", 0.7119, 0.5172, 0.5914], ["Ga", 0.2289, 0.4668, 0.8058], ["Zr", 0.3652, 0.3721, 0.9043], ["O", 0.9854, 0.2079, 0.8092], ["O", 0.5684, 0.6114, 0.6437], ["O", 0.4891, 0.3545, 0.6288], ["O", 0.6174, 0.7985, 0.5765], ["O", 0.2322, 0.8502, 0.6667], ["Zr", 0.5961, 0.9566, 0.6078], ["O", 0.5343, 0.0693, 0.4758], ["Ga", 0.5647, 0.8227, 0.8486], ["O", 0.4538, 0.7551, 0.9625], ["O", 0.2355, 0.7844, 0.5759], ["O", 0.2685, 0.2782, 0.4916], ["Zr", 0.9285, 0.3933, 0.7999], ["O", 0.0233, 0.9551, 0.801], ["Ga", 0.5539, 0.71, 0.6961], ["O", 0.4565, 0.5689, 0.5617], ["O", 0.5414, 0.3233, 0.5426], ["O", 0.6782, 0.1264, 0.7521], ["Zr", 0.3775, 0.1739, 0.6128], ["Zr", 0.8573, 0.8906, 0.5263], ["Ga", 0.9129, 0.6466, 0.8592], ["O", 0.2547, 0.4902, 0.945], ["O", 0.6337, 0.6239, 0.9923], ["O", 0.7125, 0.9939, 0.5454], ["O", 0.7743, 0.7854, 0.4848], ["O", 0.4287, 0.7874, 0.7278], ["O", 0.4522, 0.7141, 0.8696], ["Ga", 0.1575, 0.577, 0.9037], ["Zr", 0.5715, 0.9845, 0.7501], ["O", 0.5029, 0.2997, 0.7266], ["Zr", 0.3709, 0.8354, 0.9144], ["O", 0.4408, 0.4677, 0.4727], ["O", 0.3092, 0.594, 0.6321], ["O", 0.8357, 0.5542, 0.8174], ["O", 0.534, 0.8497, 0.6586], ["Ga", 0.9626, 0.7233, 0.6127], ["O", 0.7771, 0.2055, 0.4902], ["O", 0.9477, 0.8894, 0.708], ["O", 0.2086, 0.7372, 0.8968], ["O", 0.2035, 0.8234, 0.7825], ["O", 0.1204, 0.6385, 0.986], ["O", 0.1139, 0.09, 0.636], ["O", 0.7005, 0.3523, 0.6601], ["O", 0.682, 0.6014, 0.7131], ["O", 0.971, 0.7327, 0.5521], ["O", 0.6132, 0.126, 0.9731], ["O", 0.7814, 0.4772, 0.9474], ["Ga", 0.3072, 0.6404, 0.5748], ["O", 0.1402, 0.1418, 0.7301], ["O", 0.8892, 0.3841, 0.7373], ["O", 0.294, 0.9529, 0.9551], ["O", 0.5049, 0.0865, 0.5704], ["O", 0.3674, 0.9889, 0.6253], ["O", 0.817, 0.7814, 0.8772], ["O", 0.2946, 0.3079, 0.5747], ["O", 0.1235, 0.1236, 0.4573], ["Ga", 0.8805, 0.9126, 0.8361], ["O", 0.2395, 0.0811, 0.5636], ["Zr", 0.1463, 0.8512, 0.8469], ["O", 0.769, 0.2939, 0.8163], ["O", 0.4634, 0.1446, 0.7842], ["Ga", 0.4987, 0.5761, 0.8335], ["Ga", 0.8526, 0.3293, 0.6829], ["Zr", 0.3963, 0.0851, 0.8415], ["O", 0.9497, 0.3584, 0.8665], ["Zr", 0.7537, 0.6627, 0.7698], ["O", 0.4878, 0.4573, 0.8736], ["O", 0.3049, 0.2138, 0.6724], ["O", 0.25, 0.108, 0.7997], ["O", 0.0041, 0.9245, 0.8829], ["Ga", 0.569, 0.2617, 0.6755], ["O", 0.2207, 0.542, 0.5388], ["Ga", 0.7426, 0.5594, 0.6548], ["O", 0.6231, 0.6219, 0.4541], ["O", 0.1975, 0.7463, 0.4852], ["O", 0.0085, 0.5565, 0.483]]}, "structure_after_r2scan": {"lattice_angstrom": [[10.99, 0.0, 0.0], [0.0, 10.99, 0.0], [0.0, 0.0, 31.402]], "sites_fractional": [["Si", 0.0272, 0.0206, 0.4368], ["Si", 0.2273, 0.23, 0.44], ["Si", 0.973, 0.4903, 0.436], ["Si", 0.2724, 0.7836, 0.4408], ["Si", 0.4746, 0.9891, 0.4368], ["Si", 0.7841, 0.2711, 0.4379], ["Si", 0.5239, 0.5298, 0.4353], ["Si", 0.726, 0.7336, 0.4415], ["Ge", 0.1231, 0.3781, 0.3973], ["Si", 0.3713, 0.1309, 0.395], ["Ge", 0.1287, 0.8757, 0.3942], ["Si", 0.3786, 0.6384, 0.3962], ["Ge", 0.6251, 0.3717, 0.3973], ["Si", 0.8839, 0.128, 0.3947], ["Ge", 0.6207, 0.876, 0.3971], ["Si", 0.87, 0.6339, 0.3951], ["Si", 0.0033, 0.2526, 0.3498], ["Ge", 0.252, 0.0037, 0.3489], ["Si", 0.9992, 0.7508, 0.3507], ["Ge", 0.2541, 0.5046, 0.3521], ["Si", 0.4995, 0.2503, 0.3511], ["Ge", 0.7519, 0.0015, 0.3517], ["Si", 0.5009, 0.7531, 0.3496], ["Ge", 0.751, 0.5013, 0.3503], ["Si", 0.1236, 0.1264, 0.3062], ["Si", 0.3764, 0.3736, 0.3062], ["Si", 0.1236, 0.6264, 0.3062], ["Si", 0.3764, 0.8736, 0.3062], ["Si", 0.6236, 0.1264, 0.3062], ["Si", 0.8764, 0.3736, 0.3062], ["Si", 0.6236, 0.6264, 0.3062], ["Si", 0.8764, 0.8736, 0.3062], ["Si", 0.9986, 0.0014, 0.2634], ["Si", 0.2514, 0.2486, 0.2634], ["Si", 0.9986, 0.5014, 0.2634], ["Si", 0.2514, 0.7486, 0.2634], ["Si", 0.4986, 0.0014, 0.2634], ["Si", 0.7514, 0.2486, 0.2634], ["Si", 0.4986, 0.5014, 0.2634], ["Si", 0.7514, 0.7486, 0.2634], ["Ge", 0.1236, 0.3736, 0.2197], ["Si", 0.3764, 0.1264, 0.2197], ["Ge", 0.1236, 0.8736, 0.2197], ["Si", 0.3764, 0.6264, 0.2197], ["Ge", 0.6236, 0.3736, 0.2197], ["Si", 0.8764, 0.1264, 0.2197], ["Ge", 0.6236, 0.8736, 0.2197], ["Si", 0.8764, 0.6264, 0.2197], ["Si", 0.9986, 0.2486, 0.175], ["Ge", 0.2514, 0.0014, 0.175], ["Si", 0.9986, 0.7486, 0.175], ["Ge", 0.2514, 0.5014, 0.175], ["Si", 0.4986, 0.2486, 0.175], ["Ge", 0.7514, 0.0014, 0.175], ["Si", 0.4986, 0.7486, 0.175], ["Ge", 0.7514, 0.5014, 0.175], ["Si", 0.1236, 0.1264, 0.1312], ["Si", 0.3764, 0.3736, 0.1312], ["Si", 0.1236, 0.6264, 0.1312], ["Si", 0.3764, 0.8736, 0.1312], ["Si", 0.6236, 0.1264, 0.1312], ["Si", 0.8764, 0.3736, 0.1312], ["Si", 0.6236, 0.6264, 0.1312], ["Si", 0.8764, 0.8736, 0.1312], ["Si", 0.9962, 0.0002, 0.0873], ["Si", 0.2554, 0.2492, 0.0877], ["Si", 0.9999, 0.497, 0.0887], ["Si", 0.2527, 0.7489, 0.0886], ["Si", 0.4987, 0.9999, 0.0874], ["Si", 0.7518, 0.248, 0.0866], ["Si", 0.5008, 0.4922, 0.0876], ["Si", 0.7527, 0.7491, 0.0874], ["Ge", 0.1218, 0.3676, 0.0443], ["Si", 0.3787, 0.1254, 0.0425], ["Ge", 0.1222, 0.8705, 0.0451], ["Si", 0.3767, 0.6198, 0.0461], ["Ge", 0.622, 0.3638, 0.0404], ["Si", 0.8778, 0.1286, 0.0408], ["Ge", 0.6183, 0.8687, 0.0425], ["Si", 0.8771, 0.6191, 0.0452], ["Si", 0.0242, 0.2292, 0.9975], ["Ge", 0.2311, 0.0154, 0.0008], ["Si", 0.0138, 0.7279, 0.0037], ["Ge", 0.2246, 0.5213, 0.0009], ["Si", 0.511, 0.2264, 0.9945], ["Ge", 0.728, 0.0155, 0.9977], ["Si", 0.519, 0.7137, 0.0027], ["Ge", 0.7376, 0.5107, 0.9983], ["Ga", 0.872, 0.3685, 0.9202], ["O", 0.9768, 0.5649, 0.9042], ["O", 0.5241, 0.1273, 0.6436], ["O", 0.1481, 0.6525, 0.7187], ["O", 0.7806, 0.238, 0.5764], ["O", 0.7446, 0.9795, 0.6411], ["O", 0.8185, 0.8099, 0.7878], ["O", 0.9387, 0.0734, 0.5491], ["Ga", 0.791, 0.8613, 0.6812], ["O", 0.4445, 0.2924, 0.955], ["O", 0.2108, 0.4621, 0.8644], ["Zr", 0.6472, 0.0874, 0.9014], ["O", 0.2871, 0.93, 0.8609], ["Ga", 0.8778, 0.8618, 0.9212], ["O", 0.5968, 0.6877, 0.812], ["O", 0.939, 0.8005, 0.9683], ["O", 0.3942, 0.0273, 0.7159], ["Ga", 0.1739, 0.226, 0.5343], ["Ga", 0.3552, 0.912, 0.6756], ["Ga", 0.4088, 0.5092, 0.6532], ["Zr", 0.3812, 0.4195, 0.5292], ["O", 0.7735, 0.2195, 0.9065], ["O", 0.3747, 0.8883, 0.4542], ["O", 0.3861, 0.5484, 0.7088], ["Ga", 0.1762, 0.6975, 0.6614], ["Zr", 0.0105, 0.5107, 0.7059], ["O", 0.066, 0.4666, 0.7771], ["O", 0.8641, 0.4842, 0.6643], ["O", 0.3356, 0.5784, 0.7927], ["O", 0.5233, 0.9365, 0.8917], ["O", 0.9007, 0.1949, 0.664], ["Zr", 0.6146, 0.1379, 0.5263], ["Ga", 0.2888, 0.6972, 0.7523], ["Ga", 0.6691, 0.3606, 0.591], ["Zr", 0.1646, 0.9501, 0.599], ["Zr", 0.5883, 0.2587, 0.7928], ["O", 0.1214, 0.1262, 0.9826], ["O", 0.2911, 0.3477, 0.772], ["O", 0.5513, 0.1696, 0.8539], ["Zr", 0.0028, 0.7865, 0.7567], ["O", 0.7752, 0.0355, 0.8529], ["O", 0.6575, 0.8505, 0.7192], ["O", 0.0315, 0.6387, 0.6441], ["Ga", 0.0869, 0.2002, 0.6737], ["Zr", 0.8824, 0.0774, 0.6124], ["O", 0.5488, 0.448, 0.7883], ["Ga", 0.5825, 0.6418, 0.5851], ["Zr", 0.3003, 0.1793, 0.7382], ["Ga", 0.0678, 0.0934, 0.7822], ["O", 0.016, 0.7065, 0.8252], ["O", 0.9038, 0.6374, 0.7398], ["O", 0.97, 0.9504, 0.478], ["O", 0.0809, 0.3654, 0.6834], ["Ga", 0.8935, 0.2258, 0.5292], ["O", 0.5111, 0.9316, 0.8063], ["Ga", 0.4202, 0.4436, 0.7507], ["Ga", 0.0978, 0.6459, 0.5141], ["O", 0.8745, 0.3837, 0.4488], ["Ga", 0.8502, 0.1941, 0.8525], ["O", 0.033, 0.3047, 0.5278], ["O", 0.9812, 0.3093, 0.9582], ["O", 0.9569, 0.896, 0.5981], ["O", 0.3106, 0.2097, 0.876], ["O", 0.7626, 0.9706, 0.9426], ["O", 0.793, 0.7278, 0.6413], ["O", 0.7038, 0.5253, 0.593], ["Ga", 0.2094, 0.4589, 0.8065], ["Zr", 0.351, 0.3641, 0.9037], ["O", 0.9672, 0.1992, 0.8073], ["O", 0.5474, 0.6132, 0.6447], ["O", 0.4438, 0.3586, 0.634], ["O", 0.595, 0.7987, 0.5742], ["O", 0.1979, 0.8593, 0.6636], ["Zr", 0.5795, 0.9548, 0.6053], ["O", 0.5403, 0.0652, 0.4755], ["Ga", 0.5458, 0.8187, 0.8468], ["O", 0.443, 0.7558, 0.9619], ["O", 0.2057, 0.7861, 0.5749], ["O", 0.2755, 0.2793, 0.4874], ["Zr", 0.9112, 0.3862, 0.8001], ["O", 0.0063, 0.9442, 0.7991], ["Ga", 0.5421, 0.7283, 0.6938], ["O", 0.4438, 0.5737, 0.5626], ["O", 0.5528, 0.3204, 0.5487], ["O", 0.6576, 0.1302, 0.7511], ["Zr", 0.3596, 0.1759, 0.6113], ["Zr", 0.8755, 0.8931, 0.5268], ["Ga", 0.8977, 0.6376, 0.8605], ["O", 0.2478, 0.4842, 0.9446], ["O", 0.6279, 0.6269, 0.9871], ["O", 0.7175, 0.0019, 0.5531], ["O", 0.7726, 0.7976, 0.4856], ["O", 0.4043, 0.7861, 0.7233], ["O", 0.4367, 0.7087, 0.8687], ["Ga", 0.1419, 0.5705, 0.9059], ["Zr", 0.5511, 0.9895, 0.7488], ["O", 0.4796, 0.2959, 0.7251], ["Zr", 0.3551, 0.8305, 0.9144], ["O", 0.4528, 0.4662, 0.4747], ["O", 0.2892, 0.6074, 0.6314], ["O", 0.8183, 0.5461, 0.8181], ["O", 0.5038, 0.8538, 0.6537], ["Ga", 0.9388, 0.7271, 0.6071], ["O", 0.7667, 0.2143, 0.4877], ["O", 0.9365, 0.8758, 0.7074], ["O", 0.1962, 0.7298, 0.8952], ["O", 0.1878, 0.806, 0.781], ["O", 0.1162, 0.636, 0.9829], ["O", 0.0648, 0.0855, 0.6302], ["O", 0.6785, 0.3424, 0.6538], ["O", 0.661, 0.611, 0.7129], ["O", 0.9651, 0.7205, 0.5467], ["O", 0.6071, 0.1221, 0.9722], ["O", 0.7647, 0.4678, 0.9456], ["Ga", 0.2926, 0.6485, 0.574], ["O", 0.1148, 0.1346, 0.7279], ["O", 0.8636, 0.3796, 0.7376], ["O", 0.2832, 0.9548, 0.9524], ["O", 0.4905, 0.0796, 0.5667], ["O", 0.3329, 0.9939, 0.6229], ["O", 0.8016, 0.7751, 0.8763], ["O", 0.2895, 0.3073, 0.5699], ["O", 0.1275, 0.123, 0.4545], ["Ga", 0.8642, 0.9024, 0.8352], ["O", 0.2215, 0.0861, 0.5612], ["Zr", 0.1329, 0.8395, 0.8454], ["O", 0.75, 0.2863, 0.8153], ["O", 0.4426, 0.1415, 0.7827], ["Ga", 0.4792, 0.5723, 0.8329], ["Ga", 0.8267, 0.3282, 0.6832], ["Zr", 0.376, 0.0805, 0.8398], ["O", 0.9303, 0.3498, 0.8656], ["Zr", 0.7381, 0.6524, 0.7713], ["O", 0.47, 0.446, 0.87], ["O", 0.2687, 0.2011, 0.6694], ["O", 0.2304, 0.0971, 0.796], ["O", 0.9902, 0.9151, 0.8804], ["Ga", 0.5397, 0.2674, 0.6727], ["O", 0.2212, 0.5418, 0.5367], ["Ga", 0.7259, 0.5732, 0.6559], ["O", 0.6282, 0.6242, 0.454], ["O", 0.2009, 0.7423, 0.4829], ["O", 0.0115, 0.5525, 0.4794]]}, "definitions": "The barrier for holes is the channel's valence edge less the insulator's, and that for electrons is the insulator's conduction edge less the channel's. By our own rule, the glass's valence edge passes over one filled level for every 20 anions, which in oxides usually puts it 0.2 to 0.7 eV under the highest, and with nitrogen can put it further. Its conduction edge passes over up to as many empty levels that are spread over fewer than ten atoms.", "run_times": ["r²SCAN and HSE06 on the channel's crystal in our DFT code (8 atoms): 120 s on 16 vCPUs (Intel Xeon).", "melt, quench and vibrations of the glass with PET-MAD, 6 runs (108 atoms): 845 to 2,530 s each on 4 vCPUs (AMD EPYC, Intel Xeon).", "r²SCAN relaxation of the glass in our DFT code, 6 runs (108 atoms): 100 to 278 s each on 16 vCPUs (AMD EPYC, Intel Xeon).", "levels of the glass in our DFT code, once with HSE06 and twice with dielectric-dependent PBE0, 6 runs (108 atoms): 224 to 487 s each on 16 vCPUs (AMD EPYC, Intel Xeon).", "melt and quench of the insulator on the channel with PET-MAD, 10 runs (231 atoms): 734 to 1,105 s each on 16 vCPUs (AMD EPYC, Intel Xeon).", "r²SCAN relaxation of the stack in our DFT code, 10 runs (231 atoms): 172 to 431 s each on 16 vCPUs (Intel Xeon)."]}